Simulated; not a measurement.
{"formula": "NbMnP", "space_group": "P-62m", "property": "relaxed structure and formation energy", "method": {"name": "r²SCAN", "program": "dft", "known_error": "On magnetic metals in our tests, it missed measured formation enthalpies by 0.08 eV per atom and volumes by 2% on average. Its competing phases and elements may have used any of our builds. Put on one zero, their energies agreed within 0.13 meV per atom in nine of ten, but about one magnetic run in fifty ended in another state."}, "notes": ["A learned potential took the relaxation's first steps, and DFT finished it. No distortion of lower symmetry was looked for, except any that an order of spins or orbitals brings, so the crystal may be unstable against one.", "The hull is built from a list of measured and predicted phases of these elements, in the same method. Most of those were relaxed by a learned potential and then loosely by DFT, which in a few left the potential's cell as it was.", "In our tests the cohesive energies of 22 transition metals missed by 0.4 eV per atom on average, and a compound carries its elements' errors in proportion.", "The states at the Fermi level are averaged over about 0.1 eV.", "A label such as P1 counts that element's sites, in the structure's order.", "The formation energy is relative to bcc Nb, antiferromagnetic δ-Mn (lower in r²SCAN than its usual form) and black P (measured enthalpies usually start from red P or else from white P, which lies higher).", "r²SCAN can give a metal moments that are too large, or that the real one lacks, and can choose the wrong order."], "caution": "Some of these results are doubtful; see the notes after them.", "values": {"formation_energy_eV_per_atom": -0.836, "energy_above_hull_meV_per_atom": 24, "cohesive_energy_eV_per_atom": 5.18, "band_gap_eV": 0.0, "states_at_fermi_level_per_eV_per_atom": 0.44, "unenhanced_sommerfeld_coefficient_mJ_per_K2_per_mol_of_atoms": 1.03, "density_g_per_cm3": 7.27, "volume_Å3_per_atom": 13.61, "magnetic_order": "ferrimagnetic", "kind_of_order_is_decided_in_this_method": true, "net_moment_μB_per_formula_unit": 0.8, "dimensions_of_bonding": 3, "is_polar": false, "nearest_neighbours_Å": {"Mn–P": 2.36, "Nb–P": 2.6}, "neighbours": {"Nb": "5 P at 2.60 Å, 6 Mn (2 at 2.79 and 4 at 2.87 Å) and 4 Nb at 3.34 Å", "Mn": "4 P (2 at 2.36 and 2 at 2.43 Å), 2 Mn at 2.75 Å and 6 Nb (2 at 2.79 and 4 at 2.87 Å) [MnP₄ tetrahedron, angles 95 to 116°]", "P1": "6 Mn at 2.36 Å and 3 Nb at 2.60 Å [PMn₆Nb₃ tricapped trigonal prism]", "P2": "3 Mn at 2.43 Å and 6 Nb at 2.60 Å [PMn₃Nb₆ tricapped trigonal prism]"}, "lowest_mixture_of_other_formulas": [{"formula": "Nb5Mn4P4", "space_group": "I4/m", "share_of_atoms": 0.722, "formation_energy_eV_per_atom": -0.798, "structure_is_by_analogy": true}, {"formula": "Mn2P", "space_group": "Pnma", "share_of_atoms": 0.167, "formation_energy_eV_per_atom": -0.553, "structure_is_by_analogy": true}, {"formula": "NbP", "space_group": "I4_1md", "share_of_atoms": 0.111, "formation_energy_eV_per_atom": -1.107, "structure_is_from": "the Materials Project"}], "energy_above_that_mixture_meV_per_atom": -44}, "structure": {"cell": {"a": 6.362, "c": 3.493}, "sites": [["Nb", "3f", 0.409, 0, 0], ["Mn", "3g", 0.75, 0, 0.5], ["P", "1a", 0, 0, 0], ["P", "2d", "1/3", "2/3", 0.5]], "relaxed_in": "r²SCAN", "before_relaxation": {"source": "a calculated one from the Open Quantum Materials Database", "space_group": "P-62m", "cell": {"a": 6.167, "c": 3.58}, "sites": [["Nb", "3f", 0.4128, 0, 0], ["Mn", "3g", 0.7586, 0, 0.5], ["P", "1a", 0, 0, 0], ["P", "2d", "1/3", "2/3", 0.5]]}}, "notes_on_the_results": {"notes": ["Through its 5 P, Nb shares edges with 6 Nb and 6 Mn, and corners with 10 Nb (Nb–P–Nb 120 to 137°) and 6 Mn. Through its 4 P, Mn shares edges with 6 Nb and 2 Mn, and corners with 6 Nb and 10 Mn (Mn–P–Mn 95 to 141°).", "The crystal lies 24 meV per atom above another structure of this formula, one from the Materials Project in space group Pnma. That structure has a formation energy of −0.860 eV per atom and 13.5 Å³ per atom, and is listed with 12 atoms in its primitive cell. On its own mesh of k-points, that structure's gap is zero in r²SCAN (a full calculation may find another magnetic order, and a gap that differs by about 1 eV). The Materials Project or the COD lists a sample in that space group.", "The Mn₂P in the mixture lies 18 meV per atom below a measured form, which is in space group P-62m (COD 1539073).", "A non-collinear magnetic order, of which none was calculated, is likely to be lower.", "In its magnetic order, a distortion strains the crystal by up to 0.2% and shifts atoms by up to 0.03 Å, which is averaged out in the structure that is given."]}, "run_times": {"relaxation_and_ground_state": ["The learned potential PET-OMat, first guess at the structure, which DFT may not use (9 atoms): 8 s on 4 vCPUs (Intel Xeon).", "r²SCAN single point, 13 runs (9 atoms): from 16 s (539 k-points, light settings) to 65 s (896 k-points, spin-polarised) on 4 vCPUs, summing to 7.6 min.", "r²SCAN single point, 14 runs (spin-polarised): from 10 s (9 atoms, 539 k-points, light settings) to 81 s (18 atoms, 288 k-points, light settings) on 16 vCPUs (Intel Xeon), summing to 7.7 min.", "r²SCAN relaxation, 5 runs (spin-polarised): from 17 s (9 atoms, 360 k-points, 7 steps) to 41 s (18 atoms, 162 k-points, 6 steps) on 16 vCPUs (Intel Xeon), summing to 2.6 min.", "r²SCAN single point with band energies (9 atoms, 896 k-points, bands at 304 k-points, spin-polarised): 63 s on 16 vCPUs (Intel Xeon).", "Together these used 3.5 vCPU-hours."]}}